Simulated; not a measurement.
{"formula": "ZrPd5Al4", "space_group": "P4/mmm", "property": "plasma frequency and Fermi velocity", "method": {"name": "r²SCAN", "program": "The DFT code and BoltzTraP2 26.3.1", "known_error": "In our tests on 28 metals, its plasma frequencies missed the measured ones by 13% in the median and were mostly too high, most of all in the magnets Fe and FeSn, at 1.7 and 2.6 times the measured."}, "notes": ["BoltzTraP2 interpolated the bands from 2240 irreducible k-points. The sums over the Fermi surface are at 300 K, without spin–orbit coupling. The plasma frequency is Drude's, unscreened. All electrons are taken to have one mean free path λ, which isn't calculated. Correlations that make electrons heavier are left out.", "These are the figures of the magnetic order that is given, and can change much with that order."], "caution": "The crystal's structure or ground state is in some doubt; see the notes after the results.", "values": {"plasma_frequency_eV": 6.37, "rms_fermi_velocity_1e5_m_per_s": 7.29, "resistivity_times_mean_free_path_1e-16_ohm_m2": 9.45, "lowest_plasma_frequency_eV": 4.56, "highest_plasma_frequency_eV": 7.1, "resistivity_times_mean_free_path_along_best_axis_1e-16_ohm_m2": 7.57, "resistivity_times_mean_free_path_along_worst_axis_1e-16_ohm_m2": 18.9, "spin_polarisation_of_current_percent": 1}, "structure": {"cell": {"a": 3.028, "c": 16.321}, "sites": [["Zr", "1a", 0, 0, 0], ["Pd", "1d", 0.5, 0.5, 0.5], ["Pd", "2h", 0.5, 0.5, 0.1257], ["Pd", "2h", 0.5, 0.5, 0.3107], ["Al", "2g", 0, 0, 0.2151], ["Al", "2g", 0, 0, 0.4055]], "relaxed_in": "r²SCAN", "starting_structure": "a calculated one from the Alexandria database"}, "ground_state": {"method": "r²SCAN", "program": "dft", "energy_above_hull_meV_per_atom": 47, "magnetic_order": "ferromagnetic", "kind_of_order_is_decided_in_this_method": false}, "notes_on_the_results": {"notes": ["The plasma frequency is 7.10 eV in the ab plane and 4.56 along c, with a root mean square of 6.37.", "The resistivity times λ is 7.57 × 10⁻¹⁶ Ω m² in the ab plane and 18.9 along c, with a harmonic mean of 9.45.", "The mean plasma frequency is 4.52 eV for the majority spin and 4.48 eV for the minority spin, which add in squares. In these sums the two spins have 0.21 and 0.23 states per eV and atom, with root-mean-square velocities of 7.48 and 7.11 × 10⁵ m/s. With one relaxation time, the current's spin polarisation is 1%, in favour of the majority spin.", "The remaining notes are on the crystal's structure and ground state.", "DFT often gives a metal weak moments that the real one lacks, so this one's may not be real."]}, "run_times": {"this_property": ["r²SCAN single point with band energies, 13 runs (10 atoms, 576 k-points, spin-polarised): from 14 s (bands at 63 k-points) to 33 s (bands at 560 k-points) on 16 vCPUs (AMD EPYC), summing to 5.2 min.", "BoltzTraP2, band interpolation and Boltzmann transport, 5 runs (10 atoms, 14 bands): from 16 s (63 irreducible k-points) to 78 s (2,240 irreducible k-points) on 4 vCPUs (AMD EPYC), summing to 2.8 min.", "Together these used 94 vCPU-minutes."]}}